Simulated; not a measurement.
{"property": "capture of carriers at a defect's level", "host": "4H-SiC", "formula": "SiC", "space_group": "P6_3mc", "defect": "Mg on a site of Si next to a vacancy of Si", "symbol": "Mg_Si–v_Si", "level": "(+1/0)", "lies_on": "the quasi-cubic site of Si and the quasi-cubic site of Si", "series": ["Capture at the levels of Mg_Si–v_Si in 4H-SiC", "Capture at the (+1/0) level of Mg_Si in 4H-SiC, alone and with a neighbouring defect", "Capture at the (+1/0) level of v_Si in 4H-SiC, alone and with a neighbouring defect"], "method": "Every value is calculated by DFT, and not measured, in our plane-wave PAW DFT code. Each is under its method's name: the screened hybrid HSE06; DD-r²SCAN, which is r²SCAN with a share of 1/ε∞ = 0.151 of unscreened exact exchange; the middle-range hybrid HISS; or plain r²SCAN, whose gap is too narrow. The cell has 160 sites, on r²SCAN's lattice, with a shifted 2×2×2 k-mesh and smooth cutoffs centred on 390 eV (HSE06, DD-r²SCAN, HISS and r²SCAN). Each charge's start came from a search of many sites, shapes and spins in r²SCAN and HSE06, on an earlier build. HSE06 relaxed those starts. To find two states that a downhill path joins, one charge's structure is then given the other charge and relaxed. Each method relaxed both states at those spins, and followed each along the line through the minima, with closed shells kept unpolarised. Lower electronic states were searched for at both minima's structures, and not at the other points. The points take a looser SCF tolerance than the default, which moved a test's energy by under 0.2 meV. Where the carrier leaves its orbital on the defect, the difference of the two curves is extended as a straight line. Levels have Kumagai and Oba's correction (Phys. Rev. B 89, 195205), and count from that method's own band edges. The ions beyond the cell are added, as a second vibration that a point charge displaces, to the relaxation energies, Huang–Rhys factors, light, barriers and cross-sections. Cross-sections follow Alkauskas, Yan and Van de Walle (Phys. Rev. B 90, 075202), on each method's anharmonic curves. All take HSE06's electron–phonon coupling with the bands within 26 meV of the edge, uncorrected for the cell's charge, and a point charge's Sommerfeld factor at HSE06's harmonic mean mass. That analysis is by our own code. There is no spin–orbit coupling, dispersion term, vibrational entropy or narrowing of the gap by vibrations.", "lab_check": {"result": "This kind missed most of the marks that were set before it was compared with measurements. Only its levels passed. The figures are HSE06's, mostly for Si, Ge and GaN, and no gate oxide or silicon nitride was checked.", "levels": "Passed in HSE06 and DD-r²SCAN, and missed in the other two. 55 of 57 were found, and missed by 0.13 eV on average (10% of the gap), and by up to 0.67. DD-r²SCAN's missed by 0.13, HISS's by 0.18 and r²SCAN's by 0.28. Differences within a host missed by 0.14 eV, which is 90% of their mean size, though those over 0.2 eV had the right sign in 93% of pairs. The only three in oxides (Ga₂O₃ and ZnO) were all about 0.4 eV too shallow (34 to 71% of their depth). HSE06's gaps of GaN and AlN are 8% too narrow, and the other hybrids' 5 to 16% too wide. Oxides' gaps may be further off.", "relaxation_energies": "Missed. 20 were too large by 0.17 eV on average (53% of the measured mean), as an offset and not a factor, and the other hybrids' were larger still. In GaN about 0.07 eV of that comes from how the measured ones are defined. Changes within a host were good to 28%, and those over 0.1 eV had the right sign in 96% of pairs. Ten phonon energies were 37% too low, largely as they leave out the ions beyond the cell.", "light": "Missed. All 16 energies were too low, by 0.45 eV on average (17%; DD-r²SCAN's missed by 12% and HISS's by 11%) and by up to 1.3 in ZnO, though changes over 0.2 eV within a host all had the right sign. Ten widths in GaN were within 11% on average, but their order was unreliable.", "cross_sections": "Missed badly. 30 of 44 got a value. The 16 that release under three times their relaxation energy were off by a median factor of 10, and by up to 10⁵. The other 14 were off by a median factor of about 6,000, and by up to 10¹⁰ or more, nearly all too low, as were all 7 at attractive centres.", "barriers": "Missed. The cross-sections' own had a value for only 11, which missed by 0.02 eV on average, or as much as their size. Of the 16 classical barriers on the curves, 8 were under 0.1 eV, and the rest were 0.12 to 2.3 eV. So a high barrier or a small cross-section here doesn't show that the real capture is slow."}, "known_error": "A random sample, of 69 levels of 25 defects, was repeated in HSE06 in a cell about twice as large, at one k-point. In gaps over 2 eV the levels moved by 0.3% of the gap on average, the relaxation energies by 1.5% of their mean and the barriers by 5% of theirs. In narrower gaps those were 1.3%, 7% and 27%, the last mostly in a few cases. Cross-sections typically moved under twofold, but at worst by over 10⁵ (in Ge). By the later, fuller set of those repeats, about one in nine distances between the minima, and one in seven Huang–Rhys factors, moved by 10% or more. Searching 26 crossings in all coordinates changed their barriers by about 20% of their mean, and lowered 5 by over 0.1 eV. In a small cell, VASP's HSE06 repeated 172 sums of the two relaxation energies to 0.3% of their mean in the wider gaps, and to 0.5% in the narrower. In one more it ended in another electronic state, and was 55% higher. A barrier that rests on an extended curve is rough. Searching 61 defects again, with three times the random moves, found a lower state at 7 of their 183 stable charges (4%).", "definitions": "Q is the mass-weighted distance along the straight line from the higher charge's minimum (x = 0) to the lower's (x = 1). A charge's relaxation energy is its energy at the other's structure above its own minimum. Its phonon energy is from the cell's curvature along Q about that minimum, and its Huang–Rhys factor counts the phonons in its relaxation. A barrier on the curves is the least classical energy at which the two states meet, with the carrier at its band's edge. Tunnelling or a crossing off the line can make a real activation energy far lower, and a repulsive centre's field adds to it. Marcus's is (released − λ)²/4λ, for the mean relaxation energy λ, where the two are within twofold. A capture is inverted if it releases more than the final charge's relaxation energy. Light's energies are vertical ones, between the level and that band's edge. They're given where they lie in the gap and both charges keep the carrier on the defect, and don't show that it glows. A width is at half height, for a Gaussian. It takes one vibration along the line for all those in the cell, and so is narrower than they would give wherever soft and stiff ones both take part. A cross-section is for direct capture by many phonons alone, into one final structure, and is the coefficient over √(3kT/m), with the density-of-states mass. It leaves out capture through excited or hydrogen-like states, other vibrations, Auger capture and light, so a real one can be far larger. The carrier is taken to be in its band, though many oxides trap holes by themselves. A host's atom between the sites, with an empty site beside it, has sometimes just swung aside by about 1 Å, with its bonds whole. A small v is a vacancy.", "notes_with_values_in_HSE06_unless_they_name_another_method": ["Some of these results are doubtful; see the notes after them."], "band_gap_eV": {"HSE06": 3.14, "DD-r²SCAN": 3.5, "HISS": 3.68, "r²SCAN": 2.61}, "level_above_valence_band_eV": {"HSE06": 0.33, "DD-r²SCAN": 0.49, "HISS": 0.56, "r²SCAN": 0.08}, "distance_between_the_minima_u½Å": {"HSE06": 0.92, "DD-r²SCAN": 0.94, "HISS": 1.04, "r²SCAN": 0.74}, "longest_move_of_an_atom_Å": {"HSE06": 0.12, "DD-r²SCAN": 0.12, "HISS": 0.14, "r²SCAN": 0.09}, "part_of_each_relaxation_energy_from_ions_beyond_the_cell_eV": 0.09, "states": [{"charge": 1, "net_spin_μB": 1, "structure_in_HSE06": "One Mg lies on a 4-fold site of Si, with 4 C at 2.11 to 2.48 Å. A 4-fold site of Si is empty, 2.85 Å from the Mg. Of the host's other atoms, these have drawn together: C–C from 3.08 to 1.39 Å. Of the host's other atoms, these have drawn apart: C–Si from 1.88 to 3.17 Å.", "relaxation_energy_eV": {"HSE06": 0.32, "DD-r²SCAN": 0.35, "HISS": 0.45, "r²SCAN": 0.21}, "phonon_energy_meV": {"HSE06": 50, "DD-r²SCAN": 52, "HISS": 54, "r²SCAN": 47}, "Huang_Rhys_factor": {"HSE06": 5.4, "DD-r²SCAN": 5.8, "HISS": 7.5, "r²SCAN": 3.4}}, {"charge": 0, "net_spin_μB": 0, "structure_in_HSE06": "One Mg lies on a 4-fold site of Si, with 4 C at 2.07 to 2.61 Å. A 4-fold site of Si is empty, 2.93 Å from the Mg. Of the host's other atoms, these have drawn together: C–C from 3.08 to 1.39 Å. Of the host's other atoms, these have drawn apart: C–Si from 1.88 to 3.16 Å.", "relaxation_energy_eV": {"HSE06": 0.41, "DD-r²SCAN": 0.44, "HISS": 0.53, "r²SCAN": 0.3}, "phonon_energy_meV": {"HSE06": 57, "DD-r²SCAN": 59, "HISS": 60, "r²SCAN": 57}, "Huang_Rhys_factor": {"HSE06": 6.3, "DD-r²SCAN": 6.7, "HISS": 8.1, "r²SCAN": 4.4}}], "electron_capture": {"reaction": "Mg_Si–v_Si(+1) + e⁻ → Mg_Si–v_Si(0)", "centre": "attractive", "energy_released_eV": {"HSE06": 2.81, "DD-r²SCAN": 3.01, "HISS": 3.12, "r²SCAN": 2.53}, "barrier_rests_on_an_extended_curve_in": "HSE06, DD-r²SCAN, HISS and r²SCAN", "barrier_on_the_curves_eV": {"HSE06": "over 2.5", "DD-r²SCAN": "over 2.5", "HISS": "over 2.5", "r²SCAN": "over 2.5"}, "Marcus's_barrier_eV": {"HSE06": "over 2.5", "DD-r²SCAN": "over 2.5", "HISS": "over 2.5", "r²SCAN": "over 2.5"}, "emitted_light_eV": {"HSE06": 2.4, "DD-r²SCAN": 2.58, "HISS": 2.59, "r²SCAN": 2.23}, "its_width_at_0_K_eV": {"HSE06": 0.41, "DD-r²SCAN": 0.42, "HISS": 0.45, "r²SCAN": 0.37}, "absorbed_light_that_frees_the_carrier_eV": {"HSE06": 3.14, "DD-r²SCAN": 3.36, "HISS": 3.57}, "no_cross_section": "No usable electron–phonon coupling was obtained."}, "hole_capture": {"reaction": "Mg_Si–v_Si(0) + h⁺ → Mg_Si–v_Si(+1)", "centre": "neutral", "energy_released_eV": {"HSE06": 0.33, "DD-r²SCAN": 0.49, "HISS": 0.56, "r²SCAN": 0.08}, "barrier_rests_on_an_extended_curve_in": "HISS", "barrier_on_the_curves_eV": {"HSE06": 0.0, "DD-r²SCAN": 0.03, "HISS": 0.01, "r²SCAN": 0.03}, "Marcus's_barrier_eV": {"HSE06": 0.0, "DD-r²SCAN": 0.01, "HISS": 0.0, "r²SCAN": 0.03}, "emitted_light_eV": {"DD-r²SCAN": 0.14, "HISS": 0.11}, "absorbed_light_that_frees_the_carrier_eV": {"HSE06": 0.74, "DD-r²SCAN": 0.92, "HISS": 1.09, "r²SCAN": 0.38}, "no_cross_section": "No usable electron–phonon coupling was obtained."}, "agreement_between_methods": {"the_level_lies": {"in the gap's lower half": "HSE06, DD-r²SCAN, HISS and r²SCAN"}, "the_lower_barrier_on_the_curves_is": {"the hole's": "HSE06, DD-r²SCAN, HISS and r²SCAN"}, "the_electron's_capture_is": {"inverted": "HSE06, DD-r²SCAN, HISS and r²SCAN"}, "the_hole's_capture_is": {"inverted": "HSE06, DD-r²SCAN and HISS", "not inverted": "r²SCAN"}, "range_of_λ_among_the_hybrids_as_percent_of_its_mean": 29}, "atoms_in_HSE06": {"bonds_and_near_distances_that_change_most_Å_from_+1_to_0": ["C2–Mg1 2.475 → 2.610", "C7–Mg1 2.199 → 2.073", "Si2–C7 1.868 → 1.818", "C7–Si1 1.851 → 1.808", "C7–Si3 1.855 → 1.822", "C8–Si1 1.872 → 1.898", "C2–C3 3.236 → 3.257"], "shortest_distances_between_a_vacancy's_neighbours_Å": ["C–C 1.39 → 1.39 (3.08 in the perfect crystal)", "C–C 3.24 → 3.26 (3.08 in the perfect crystal)", "C–C 3.24 → 3.26 (3.08 in the perfect crystal)", "C–C 3.28 → 3.28 (3.08 in the perfect crystal)", "C–C 3.28 → 3.29 (3.08 in the perfect crystal)", "C–C 3.47 → 3.46 (3.08 in the perfect crystal)"], "columns": "atom | place at x = 0, in Å from the defect's middle | move to x = 1, in Å | moments at x = 0 and 1, in μB | Bader charges likewise", "nearest_atoms": ["Mg1 | 0.66 -1.26 -0.05 | 0.11 -0.04 0.03 | -0.05 0.00 | 1.64 1.64", "C1 | -2.02 1.23 -0.81 | -0.01 0.01 0.00 | 0.03 0.00 | -1.33 -1.37", "C2 | -1.31 0.04 -0.79 | -0.02 0.00 -0.01 | 0.04 0.00 | -1.50 -1.47", "C3 | 1.04 2.25 -0.67 | 0.01 0.00 0.01 | 0.58 -0.57 | -2.24 -2.24", "C4 | 0.86 -1.37 2.05 | -0.01 -0.02 0.03 | -0.05 0.00 | -2.83 -2.88", "C5 | 0.86 -3.29 -0.64 | -0.01 -0.03 0.00 | -0.04 0.00 | -2.83 -2.86", "C6 | -0.67 1.26 2.18 | 0.01 0.00 -0.01 | 0.58 0.56 | -2.26 -2.26", "C7 | 2.60 -0.41 -0.65 | -0.06 -0.01 0.01 | -0.43 0.00 | -2.45 -2.89", "Si1 | 2.42 1.28 0.08 | 0.03 -0.04 -0.04 | 0.02 -0.05 | 2.87 2.89", "Si2 | 2.44 -0.51 -2.51 | 0.01 0.01 0.05 | -0.04 0.00 | 2.86 2.87", "Si3 | 3.98 -1.42 0.06 | -0.04 0.04 -0.03 | -0.03 0.00 | 2.88 2.88", "C8 | 2.41 1.26 1.96 | 0.00 0.00 -0.01 | 0.00 0.00 | -2.87 -2.86"]}, "curves_in_HSE06": {"columns": "x | Q in u½Å | the cell's energy in eV above its own minimum, of Mg_Si–v_Si(+1) | of Mg_Si–v_Si(0). Brackets mark a point that the curve leaves out, as one charge's electrons are changing their state there or before it, and a dash one that wasn't obtained.", "points": ["-3.11 | -2.86 | 2.602 | (3.926)", "-2.29 | -2.11 | 1.402 | (2.743)", "-1.51 | -1.39 | 0.605 | 1.877", "-0.75 | -0.69 | 0.146 | 0.946", "0.00 | 0.00 | 0.000 | 0.319", "0.25 | 0.23 | 0.016 | 0.181", "0.50 | 0.46 | 0.062 | 0.081", "0.75 | 0.69 | 0.136 | 0.020", "1.00 | 0.92 | 0.236 | 0.000", "1.65 | 1.52 | 0.511 | 0.145", "2.32 | 2.13 | 1.009 | 0.609", "2.99 | 2.74 | 1.831 | 1.408", "3.68 | 3.38 | 3.044 | 2.607"]}, "host_crystal": {"primitive_cell_Å": ["3.0779 0.0000 0.0000", "-1.5390 2.6655 0.0000", "0.0000 0.0000 10.0772"], "supercell_matrix": [[0, 4, 0], [2, -1, -1], [-5, -2, 0]], "nearest_image_Å": 12.3, "means_over_directions_in_r²SCAN": {"optical_permittivity": 6.64, "static_permittivity": 10.0, "mean_longitudinal_optical_phonon_meV": 121}, "masses_of_one_band_and_valley_in_HSE06": {"electron": {"density_of_states": 0.35, "harmonic_mean": 0.34}, "hole": {"density_of_states": 1.6, "harmonic_mean": 0.68}}}, "notes_on_the_results": {"notes_with_values_in_HSE06_unless_they_name_another_method": ["In the search for starts Mg_Si–v_Si(+1) had another spin within 0.1 eV, so its spin is undecided.", "Mg_Si–v_Si(+1) has opposed moments, and may be a broken-symmetry stand-in for its true spin state.", "The search for starts, in HSE06 or r²SCAN, met a state well under its own lowest Mg_Si–v_Si(0), at this charge or another, in which the host had rearranged further or another defect had formed. That state wasn't taken as a start.", "In the search for starts Mg_Si–v_Si(0) had another spin within 0.1 eV, so its spin is undecided.", "Mg_Si–v_Si(0) has opposed moments, and may be a broken-symmetry stand-in for its true spin state.", "In HSE06 a second electron changes its orbital between the two states, so a real capture probably passes through an excited state.", "In DD-r²SCAN and r²SCAN Mg_Si–v_Si(0) changes its electronic state on the way to the conduction band, probably as its remaining hole hops to the carrier's atom. Its curve is extended from before that change."]}, "run_times": ["HSE06 relaxation and search for lower electronic states in our DFT code, 3 runs (159 atoms): 29 s each on one H100.", "HSE06 in our DFT code: both charges' relaxations, the points of both curves, and the searches for lower electronic states (159 atoms): 215 s on one H100.", "HSE06 relaxation of the perfect supercell, and band edges in the primitive cell, in our DFT code (160 atoms): 12 s on one H200.", "HSE06 electron–phonon couplings with the band edges in our DFT code (159 atoms): 81 s on one H100.", "DD-r²SCAN in our DFT code: both charges' relaxations, the points of both curves, and the searches for lower electronic states (159 atoms): 253 s on one H100.", "DD-r²SCAN relaxation of the perfect supercell, and band edges in the primitive cell, in our DFT code (160 atoms): 15 s on one H100.", "HISS in our DFT code: both charges' relaxations, the points of both curves, and the searches for lower electronic states (159 atoms): 244 s on one H100.", "HISS relaxation of the perfect supercell, and band edges in the primitive cell, in our DFT code (160 atoms): 33 s on one H200.", "r²SCAN in our DFT code: both charges' relaxations, the points of both curves, and the searches for lower electronic states (159 atoms): 1,235 s on 32 vCPUs (AMD EPYC 9755).", "r²SCAN relaxation of the perfect supercell, and band edges in the primitive cell, in our DFT code (160 atoms): 17 s on 32 vCPUs (AMD EPYC)."]}